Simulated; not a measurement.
{"formula": "Er2Ni2Ga", "space_group": "Immm", "property": "electric field gradients and quadrupole couplings", "method": {"name": "r²SCAN", "program": "our DFT code", "known_error": "In our tests on 74 crystals, 83 quadrupole couplings of various elements lay typically 10% from the measured ones, and within 25% four times in five, though small ones can be far off."}, "notes": ["The gradients are for atoms at rest. Vzz is the tensor's principal value of largest size. A coupling is the size of eQVzz/h, for the isotope's tabulated quadrupole moment Q (Stone, IAEA, INDC(NDS)-0833, 2021).", "The gradient at Ni is less sure than the known error says. In our repeats of gradients over 0.3 × 10²¹ V/m² that passed our other checks, our DFT code's and VASP's sizes differed by over a quarter at 17 of 48 sites of Ni and 12 of 44 of Ir, against 4% of all others.", "In our tests on five metals of lanthanides with 4f in the core, each relaxed in both codes, our DFT code's and VASP's gradients at atoms other than the lanthanide and Pt differed by up to a quarter, and small ones and their asymmetries by more.", "Any hyperfine field from the 4f moments of Er is left out.", "The remaining notes are on the crystal's structure and ground state.", "Er is calculated as trivalent, with its 4f electrons held in the core, so their moment and levels are left out. Its PAW file is pslibrary's, regenerated with an added f projector that was set by agreement with VASP."], "caution": "Some of these results are doubtful; see the notes after them.", "structure": {"cell": {"a": 4.144, "b": 5.274, "c": 8.083}, "sites": [["Er", "4i", 0, 0, 0.2984], ["Ni", "4g", 0, 0.2673, 0], ["Ga", "2b", 0, 0.5, 0.5]], "relaxed_in": "r²SCAN", "starting_structure": "a calculated one from the Open Quantum Materials Database"}, "values": {"sites": {"Er": {"Vzz_1e21_V_per_m2": null}, "Ni": {"Vzz_1e21_V_per_m2": 5.65, "asymmetry": 0.09, "isotope": "61Ni", "quadrupole_coupling_size_MHz": 22.2, "highest_NQR_line_MHz": 11.1}, "Ga": {"Vzz_1e21_V_per_m2": 5.6, "asymmetry": 0.75, "Vzz_axis": "along c", "isotope": "69Ga", "quadrupole_coupling_size_MHz": 23.1, "highest_NQR_line_MHz": 12.6}}}, "ground_state": {"method": "r²SCAN", "program": "our DFT code", "energy_above_hull_meV_per_atom": 0, "magnetic_order_without_4f_moments": "none"}, "notes_on_the_results": {"notes": ["In 10²¹ V/m², Vzz comes out as +9.43 (asymmetry 0.23) at Er. That isn't given as a value, since the 4f electrons are frozen as a round shell, which leaves out their own gradient.", "By Löwdin's projections, Ga's p orbital along the axis of Vzz holds 0.91 electrons, and the two across it 0.93 each on average. These counts move charge from anions to cations, so they compare only between sites with like neighbours, and to about 0.03 electron. In our tests an imbalance of under 0.2 electron followed the gradient poorly.", "At Ni, a coarser mesh of k-points may change the gradient by up to a quarter, or by 0.04 × 10²¹ V/m² where it is small.", "The remaining notes are on the crystal's structure and ground state.", "Learned potentials relaxed some other structures of this formula and put them higher, and DFT didn't calculate them, so one may still be lower."]}, "run_times": {"this_property": ["Our DFT code, r²SCAN single point with electric field gradients (5 atoms, 4,608 k-points): 17 s on 16 vCPUs (AMD EPYC).", "Our DFT code, r²SCAN single point with electric field gradients (5 atoms, 2,025 k-points): 22 s on 4 vCPUs (AMD EPYC).", "Our DFT code, r²SCAN single point (5 atoms, 1,152 k-points): 24 s on 4 vCPUs (AMD EPYC).", "Together these used 7.6 vCPU-minutes."]}}